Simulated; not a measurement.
{"series": "The ions of Fe(chd)(CO)ₙ, in the gas", "what_changes": "the number of CO ligands, n", "about": "These values are gathered from the members' own records, and the series may have further members that aren't given here. A pair of members is compared in the methods that have both. The methods disagree on it if two put it in opposite orders, each by more than any stated margin, and it's otherwise too close to tell if one is within that margin. Signs are counted likewise. A percentage is null where the mean size is within the margin. Agreement between methods doesn't show that they're right.", "quantities": [{"quantity": "the vertical ionisation energy, in eV", "methods_and_checks": ["Single points in PySCF, in a triple-zeta basis with diffuse functions (quadruple zeta for CCSD(T)), on ωB97X-D3(BJ) structures, with a shared spin–orbit shift and, unless the value is vertical, zero-point energy. A member may never have been made. The check that follows covers only the members that are marked as within it. On 24 measured vertical ionisation energies of transition metals' compounds (d⁰ and d¹⁰ halides and oxides, metallocenes and two carbonyls), ωB97M-V is off by a mean of 0.22 eV (2.3%), which passes the limit of 5% that was set beforehand, as do its trends."], "members": [{"member": "Fe(chd)(CO)2", "note": "The methods disagree on the spin of Fe(chd)(CO)2: the triplet is lower in PBE0-D3(BJ), by up to 0.07 eV. The relaxed Fe(chd)(CO)2 is taken as the singlet in every method. The double hybrid lies 0.69 eV outside the other functionals' range for this value. Either side may be wrong, as where one determinant describes a species badly. Its own record has more doubts.", "ωB97M-V": 7.23, "PBE0-D3(BJ)": 7.24, "r²SCAN-D4": 7.47, "B2GP-PLYP-D3(BJ)": 8.16}, {"member": "Fe(chd)(CO)3", "note": "The double hybrid lies 0.71 eV outside the other functionals' range for this value. Either side may be wrong, as where one determinant describes a species badly.", "ωB97M-V": 7.81, "PBE0-D3(BJ)": 7.87, "r²SCAN-D4": 8.04, "B2GP-PLYP-D3(BJ)": 8.75}], "agreement": {"margin": 0.05, "all methods": {"on_each_member's_sign": {"agree": 2, "disagree": 0}, "on_each_pair's_order": {"agree": 1, "disagree": 0}}, "PBE0-D3(BJ) against ωB97M-V": {"on_each_member's_sign": {"agree": 2, "disagree": 0}, "on_each_pair's_order": {"agree": 1, "disagree": 0}, "mean_difference": 0.035, "mean_absolute_difference_as_percent_of_the_mean_size": 0.5, "mean_absolute_difference_in_changes_between_members_as_percent_of_their_mean_size": 8.6}, "r²SCAN-D4 against ωB97M-V": {"on_each_member's_sign": {"agree": 2, "disagree": 0}, "on_each_pair's_order": {"agree": 1, "disagree": 0}, "mean_difference": 0.235, "mean_absolute_difference_as_percent_of_the_mean_size": 3.1, "mean_absolute_difference_in_changes_between_members_as_percent_of_their_mean_size": 1.7}, "B2GP-PLYP-D3(BJ) against ωB97M-V": {"on_each_member's_sign": {"agree": 2, "disagree": 0}, "on_each_pair's_order": {"agree": 1, "disagree": 0}, "mean_difference": 0.935, "mean_absolute_difference_as_percent_of_the_mean_size": 12.4, "mean_absolute_difference_in_changes_between_members_as_percent_of_their_mean_size": 1.7}}}, {"quantity": "the adiabatic ionisation energy, in eV", "methods_and_checks": ["Single points in PySCF, in a triple-zeta basis with diffuse functions (quadruple zeta for CCSD(T)), on ωB97X-D3(BJ) structures, with a shared spin–orbit shift and, unless the value is vertical, zero-point energy. A member may never have been made. Each ion has the lowest form that any start reached. Other isomers weren't searched for, and may lie lower. The check that follows covers only the members that are marked as within it. On 23 measured adiabatic ionisation energies of transition metals' compounds (small oxides, carbonyls, Cp compounds and three monofluorides), ωB97M-V is off by a mean of 0.22 eV (2.9%), which passes the limit of 5% that was set beforehand, as do its trends."], "members": [{"member": "Fe(chd)(CO)2", "note": "The methods disagree on the spin of Fe(chd)(CO)2: the triplet is lower in PBE0-D3(BJ), by up to 0.07 eV. The relaxed Fe(chd)(CO)2 is taken as the singlet in every method.", "ωB97M-V": 6.08, "PBE0-D3(BJ)": 6.19, "r²SCAN-D4": 6.55, "B2GP-PLYP-D3(BJ)": 6.94}, {"member": "Fe(chd)(CO)3", "note": "The double hybrid lies 0.76 eV outside the other functionals' range for this value. Either side may be wrong, as where one determinant describes a species badly.", "ωB97M-V": 7.08, "PBE0-D3(BJ)": 7.27, "r²SCAN-D4": 7.55, "B2GP-PLYP-D3(BJ)": 8.31}], "agreement": {"margin": 0.05, "all methods": {"on_each_member's_sign": {"agree": 2, "disagree": 0}, "on_each_pair's_order": {"agree": 1, "disagree": 0}}, "PBE0-D3(BJ) against ωB97M-V": {"on_each_member's_sign": {"agree": 2, "disagree": 0}, "on_each_pair's_order": {"agree": 1, "disagree": 0}, "mean_difference": 0.15, "mean_absolute_difference_as_percent_of_the_mean_size": 2.3, "mean_absolute_difference_in_changes_between_members_as_percent_of_their_mean_size": 8.0}, "r²SCAN-D4 against ωB97M-V": {"on_each_member's_sign": {"agree": 2, "disagree": 0}, "on_each_pair's_order": {"agree": 1, "disagree": 0}, "mean_difference": 0.47, "mean_absolute_difference_as_percent_of_the_mean_size": 7.1, "mean_absolute_difference_in_changes_between_members_as_percent_of_their_mean_size": 0.0}, "B2GP-PLYP-D3(BJ) against ωB97M-V": {"on_each_member's_sign": {"agree": 2, "disagree": 0}, "on_each_pair's_order": {"agree": 1, "disagree": 0}, "mean_difference": 1.05, "mean_absolute_difference_as_percent_of_the_mean_size": 15.9, "mean_absolute_difference_in_changes_between_members_as_percent_of_their_mean_size": 37.0}}}, {"quantity": "the adiabatic electron affinity, in eV", "methods_and_checks": ["Single points in PySCF, in a triple-zeta basis with diffuse functions (quadruple zeta for CCSD(T)), on ωB97X-D3(BJ) structures, with a shared spin–orbit shift and, unless the value is vertical, zero-point energy. A member may never have been made. Each ion has the lowest form that any start reached. Other isomers weren't searched for, and may lie lower. The check that follows covers only the members that are marked as within it. On 36 measured adiabatic electron affinities of transition metals' compounds (mostly oxides and carbonyls, with only two halides), ωB97M-V is off by a mean of 0.20 eV (9.8%), which passes the limit of 12% that was set beforehand, as do its trends."], "members": [{"member": "Fe(chd)(CO)2", "note": "The methods disagree on the spin of Fe(chd)(CO)2: the triplet is lower in PBE0-D3(BJ), by up to 0.07 eV. The relaxed Fe(chd)(CO)2 is taken as the singlet in every method. The double hybrid lies 0.65 eV outside the other functionals' range for this value. Either side may be wrong, as where one determinant describes a species badly. Its own record has more doubts.", "ωB97M-V": 1.52, "PBE0-D3(BJ)": 1.74, "r²SCAN-D4": 1.81, "B2GP-PLYP-D3(BJ)": 0.86}, {"member": "Fe(chd)(CO)3", "note": "Fe(chd)(CO)3⁻ has 2 stretched or broken Fe–C bonds (2.93, 3.48 Å). So this value isn't comparable with an intact ion's. The double hybrid lies 1.40 eV outside the other functionals' range for this value. Either side may be wrong, as where one determinant describes a species badly. In the reference determinant of B2GP-PLYP-D3(BJ), Fe(chd)(CO)3⁻ is a mixture of spins (⟨S²⟩ is 1.93, against 0.75 for a pure doublet), which makes B2GP-PLYP-D3(BJ) less sure.", "ωB97M-V": 0.62, "PBE0-D3(BJ)": 0.9, "r²SCAN-D4": 0.97, "B2GP-PLYP-D3(BJ)": -0.78}], "agreement": {"margin": 0.05, "all methods": {"on_each_member's_sign": {"agree": 1, "disagree": 1}, "on_each_pair's_order": {"agree": 1, "disagree": 0}}, "PBE0-D3(BJ) against ωB97M-V": {"on_each_member's_sign": {"agree": 2, "disagree": 0}, "on_each_pair's_order": {"agree": 1, "disagree": 0}, "mean_difference": 0.25, "mean_absolute_difference_as_percent_of_the_mean_size": 23.4, "mean_absolute_difference_in_changes_between_members_as_percent_of_their_mean_size": 6.7}, "r²SCAN-D4 against ωB97M-V": {"on_each_member's_sign": {"agree": 2, "disagree": 0}, "on_each_pair's_order": {"agree": 1, "disagree": 0}, "mean_difference": 0.32, "mean_absolute_difference_as_percent_of_the_mean_size": 29.9, "mean_absolute_difference_in_changes_between_members_as_percent_of_their_mean_size": 6.7}, "B2GP-PLYP-D3(BJ) against ωB97M-V": {"on_each_member's_sign": {"agree": 1, "disagree": 1}, "on_each_pair's_order": {"agree": 1, "disagree": 0}, "mean_difference": -1.03, "mean_absolute_difference_as_percent_of_the_mean_size": 96.3, "mean_absolute_difference_in_changes_between_members_as_percent_of_their_mean_size": 82.2}}}, {"quantity": "the peak of the total cross section for ionisation by electrons, in Å²", "methods_and_checks": ["The binary-encounter-Bethe (BEB) model, on PySCF's Hartree–Fock orbitals with its threshold moved to DFT's ionisation energy, or on G₀W₀'s levels from ωB97X-D3(BJ). Both have core potentials beyond Ne. On 1 measured peak cross section of a transition metal's compound, BEB on Hartree–Fock's levels is off by 0.30 Å² (2.0%), but that is too few to judge."], "members": [{"member": "Fe(chd)(CO)2", "note": "The methods disagree on the spin of Fe(chd)(CO)2: the triplet is lower in PBE0-D3(BJ), by up to 0.07 eV. The relaxed Fe(chd)(CO)2 is taken as the singlet in every method.", "BEB on Hartree–Fock's levels": 22.3, "BEB on G₀W₀'s levels": 25.7}, {"member": "Fe(chd)(CO)3", "BEB on Hartree–Fock's levels": 23.2, "BEB on G₀W₀'s levels": 28.1}], "agreement": {"BEB on G₀W₀'s levels against BEB on Hartree–Fock's levels": {"on_each_member's_sign": {"agree": 2, "disagree": 0}, "on_each_pair's_order": {"agree": 1, "disagree": 0}, "mean_difference": 4.15, "mean_absolute_difference_as_percent_of_the_mean_size": 18.2, "mean_absolute_difference_in_changes_between_members_as_percent_of_their_mean_size": 166.7}}}, {"quantity": "the mean static electronic polarisability, in Å³", "methods_and_checks": ["ωB97M-V without its VV10 term, in PySCF, with all electrons in x2c-TZVPPall and diffuse functions. The polarisability is the electronic part alone, from the dipole in small static fields. The check that follows covers only the members that are marked as within it. On 16 measured polarisabilities (of hydrides, halides, three metallocenes and OsO4), ωB97M-V is off by a mean of 0.31 Å³ (3.6%), which passes the limit of 6% that was set beforehand, as do its trends."], "members": [{"member": "Fe(chd)(CO)2", "note": "The methods disagree on the spin of Fe(chd)(CO)2: the triplet is lower in PBE0-D3(BJ), by up to 0.07 eV. The relaxed Fe(chd)(CO)2 is taken as the singlet in every method.", "ωB97M-V": 18.3}, {"member": "Fe(chd)(CO)3", "ωB97M-V": 20.2}]}]}